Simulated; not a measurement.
{"formula": "BaAg4Sn", "space_group": "F-43m", "property": "electric field gradients and quadrupole couplings", "method": {"name": "r²SCAN", "program": "dft", "known_error": "In our tests on 74 crystals, 83 quadrupole couplings of various elements lay typically 10% from the measured ones, and within 25% four times in five, though small ones can be far off."}, "notes": ["The gradients are for atoms at rest. Vzz is the tensor's principal value of largest size.", "Spin–orbit coupling is left out, which can move the gradients at and beside Sn. In our tests it moved some heavy elements' by next to nothing, and Bi's in Bi₂Se₃ by over half."], "caution": "The crystal's structure or ground state is in some doubt; see the notes after the results.", "values": {"sites": {"Ba": {"Vzz_1e21_V_per_m2": 0.0}, "Ag": {"Vzz_1e21_V_per_m2": -9.31, "asymmetry": 0.0, "Vzz_axis": "along ⟨111⟩"}, "Sn": {"Vzz_1e21_V_per_m2": 0.0}}}, "structure": {"cell": {"a": 8.166}, "sites": [["Ba", "4a", 0, 0, 0], ["Ag", "16e", 0.6246, 0.6246, 0.6246], ["Sn", "4c", 0.25, 0.25, 0.25]], "relaxed_in": "r²SCAN", "starting_structure": "a calculated one from the Alexandria database"}, "ground_state": {"method": "r²SCAN", "program": "dft", "energy_above_hull_meV_per_atom": 91, "magnetic_order": "none"}, "notes_on_the_results": {"notes": ["Among the atoms of Ag, Vzz lies along 4 different directions.", "By Löwdin's projections, Ag's d orbitals hold 9.85 electrons, and dxy + dx²−y² − (dxz + dyz)/2 − dz² is 0.00, with z along the axis of Vzz. These counts move charge from anions to cations, so they compare only between sites with like neighbours, and to about 0.03 electron. A positive imbalance makes Vzz more positive, but uneven p orbitals, which aren't counted, often outweigh it.", "The remaining notes are on the crystal's structure and ground state.", "The ground state's bands, in r²SCAN, touch or overlap only slightly, and that functional can close a real gap."]}, "run_times": {"this_property": ["r²SCAN single point with electric field gradients (6 atoms, 9×9×9 k-mesh): 10 s on 4 vCPUs (AMD EPYC).", "r²SCAN single point (6 atoms, 9×9×9 k-mesh): 12 s on 4 vCPUs (AMD EPYC).", "Together these used 88 vCPU-seconds."]}}